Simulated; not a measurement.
{"material": "amorphous SiO₂/largely crystalline HfO₂ with an oxide layer of 50% Ce and 50% W", "family": "dipole layers between amorphous silica and largely crystalline hafnia", "design": {"dopant": "Ce", "codopant": "W", "share": 50}, "added_cations_1e14_per_cm2": {"Ce": 3.63, "W": 3.63}, "method": "Learned potentials made this structure. NEP89 quenched the two films, and PET-MAD relaxed them, and then, with every mass set to 25 u, melted the middle of the stack at 5000 K, held it at 3200 K for 4.5 ps, cooled it to 1400 K in 9 ps and then to 100 K, and relaxed it. r²SCAN at 500 eV (PAW, Γ point, dipole correction) then relaxed it for up to 12 steps, towards 0.12 eV/Å. Atoms tagged 0 stayed where the potentials put them, and those tagged 2 moved as one body. The undoped stacks' and crystalline oxides' values were calculated beforehand in the DFT code, with the same PAW files. A threshold shift is the vacuum step of a blank, which is the same stack with a layer of HfO₂, less this stack's.", "check_against_measurements": "This method missed its check: for six elements, differences between mean shifts were 0.32 V off, where 0.25 was allowed and predicting no change gives 0.44. That supports a large change's direction, and not its size. The other quantities are unchecked. No measured shift was compared for Ce. No measured shift was compared for W.", "limits": "There is no silicon channel, gate metal or fixed charge, and the layer was put at the interface by hand. The potentials have no explicit long-range electrostatics. PET-MAD's energies favour large dipoles more than r²SCAN's do, so it probably exaggerates differences between layers. The slab's free faces can set its gap. The melt's height is fixed by an assumed volume for each oxide, which the added thickness mostly repeats.", "note": "This is one small glass. Its step scatters from glass to glass by 0.6 to 1.2 V, depending on the layer, so only the mean of many is a prediction. A state's shares are as the DFT code divides it among the atoms, and another division would give other shares.", "zero_of_the_shifts": "The blank only adds HfO₂ to HfO₂, which should shift nothing, yet its vacuum step lies 0.26 ± 0.05 V from that of the stack with no layer, for an unknown cause. So the zero of these shifts is unsure by about that much, and those from the blank were mostly more negative than the measured ones.", "threshold_shift_of_all_cells_V": {"mean": -0.465, "standard_error": 0.059, "cells": 124, "mean_from_the_stack_with_no_layer": -0.196}, "r2SCAN": {"vacuum_step_hafnia_less_silica_eV": -1.505, "slab_gap_eV": 1.507, "highest_filled_state_shares": {"Si": 0.0, "O": 0.95, "Hf": 0.04, "Ce": 0.0, "W": 0.0}, "lowest_empty_state_shares": {"Si": 0.0, "O": 0.03, "Hf": 0.0, "Ce": 0.96, "W": 0.0}, "threshold_shift_V": -0.004, "largest_force_left_eV_per_angstrom": 1.303, "dopants": {"Ce": {"effective_coordination_number": 4.4, "oxygen_bond_angstrom": 2.198, "share_of_its_oxygens_on_Si": 0.18, "share_of_its_oxygens_on_Hf": 0.41}, "W": {"effective_coordination_number": 4.36, "oxygen_bond_angstrom": 1.816, "share_of_its_oxygens_on_Si": 0.25, "share_of_its_oxygens_on_Hf": 0.25}}, "Si_O_Si_bridges": 45, "oxygens_on_one_Si": 7, "O_O_bonds": 0}, "structure_from_the_learned_potentials": {"cell_angstrom": [10.5, 10.5, 30.0], "elements": "Si O O O O O O Si O Si O O Si O Si Si O O O O O O O Si O Si Si Si O Si O O Si O Si O O O Si Si O O O O O O Si Si O O O O O O Si Si O O O O O Si Si O O O O Si O Si O Si O Hf Hf O Hf Hf Hf O O Hf Hf O O Hf Hf O Hf O O O O O O O Hf O Hf Hf O O O Hf O O O O O O Hf O O Hf O O O Hf O O O Hf O O O Hf O Hf O O O O O O O Hf Hf O Hf Hf O O O O O O Ce O O O W Ce Ce O O O O O O O O W O W O O O O W O Ce O", "tags": "0001010101010001011001101010100111000001011010011110001100101100101111101222212122212212112121222111122122112211111112222221122111212121122121111111111111111111111111111111", "positions_angstrom": [[4.192, 7.309, 6.196], [10.113, 2.678, 6.872], [5.676, 0.878, 5.074], [4.515, 4.47, 11.953], [7.445, 2.252, 6.579], [4.392, 7.088, 12.135], [2.158, 2.069, 6.35], [5.513, 8.204, 11.739], [2.629, 6.923, 5.968], [1.582, 3.061, 14.127], [1.363, 6.406, 8.296], [2.448, 5.77, 10.778], [7.486, 5.762, 8.53], [6.693, 7.176, 8.417], [5.198, 10.013, 5.893], [8.784, 0.225, 9.654], [8.448, 8.192, 6.329], [7.776, 5.325, 10.049], [9.642, 8.209, 11.565], [10.499, 6.681, 5.928], [5.989, 3.708, 5.206], [3.49, 2.614, 10.528], [1.316, 8.077, 10.266], [3.377, 1.341, 7.146], [8.905, 6.015, 12.42], [1.363, 6.176, 6.668], [8.476, 7.742, 12.621], [5.959, 2.256, 5.956], [5.375, 9.576, 12.62], [1.162, 3.162, 7.032], [6.44, 9.789, 6.914], [9.211, 3.569, 11.223], [1.262, 6.499, 9.899], [10.293, 10.293, 10.091], [8.837, 1.728, 7.176], [5.156, 6.067, 5.836], [8.263, 9.516, 8.732], [6.666, 4.734, 7.576], [5.213, 7.354, 9.034], [10.324, 2.592, 11.864], [4.788, 8.552, 5.289], [3.776, 0.015, 14.552], [4.82, 5.973, 9.785], [4.737, 2.256, 7.056], [7.85, 0.357, 10.97], [1.644, 3.34, 8.587], [6.424, 5.077, 5.982], [8.248, 0.441, 12.548], [6.98, 7.608, 11.978], [0.822, 7.918, 14.12], [9.667, 1.268, 12.565], [8.926, 6.031, 7.846], [8.643, 1.626, 8.784], [3.774, 10.405, 6.562], [3.948, 2.956, 12.032], [9.074, 5.183, 11.02], [4.245, 7.67, 7.793], [7.83, 5.786, 5.481], [5.245, 8.527, 10.163], [1.404, 4.589, 6.345], [1.206, 9.851, 12.294], [0.396, 9.135, 11.094], [8.938, 6.659, 6.336], [8.978, 0.225, 6.564], [6.47, 9.905, 15.139], [2.813, 1.052, 8.643], [10.431, 5.705, 10.326], [2.183, 2.23, 9.658], [0.977, 2.154, 10.785], [4.016, 5.809, 11.191], [5.436, 1.66, 15.508], [8.029, 9.513, 7.122], [7.801, 8.351, 17.193], [9.537, 1.478, 24.5], [4.29, 9.311, 23.399], [0.791, 7.872, 24.923], [6.038, 1.476, 24.5], [0.724, 3.056, 19.522], [9.537, 6.727, 24.499], [4.264, 9.529, 21.215], [2.539, 8.194, 23.106], [7.787, 9.314, 23.402], [2.539, 6.724, 24.496], [6.006, 4.082, 19.394], [0.785, 5.431, 24.865], [0.788, 4.06, 23.397], [9.548, 5.749, 20.804], [7.783, 5.434, 24.872], [2.493, 0.473, 20.83], [0.826, 9.547, 21.241], [7.79, 2.626, 24.926], [2.599, 9.654, 19.246], [6.039, 2.946, 23.111], [6.054, 7.406, 15.285], [7.79, 7.875, 24.926], [4.288, 7.872, 24.925], [7.787, 4.064, 23.4], [4.274, 4.337, 21.282], [7.818, 8.274, 19.508], [5.913, 0.409, 20.71], [7.811, 9.577, 21.216], [2.539, 2.944, 23.105], [4.286, 2.623, 24.924], [4.364, 8.242, 19.547], [7.784, 0.184, 24.875], [9.526, 0.224, 22.915], [9.363, 9.784, 15.556], [0.393, 6.173, 16.424], [0.791, 2.622, 24.924], [2.534, 0.22, 22.914], [2.538, 5.756, 20.837], [7.802, 6.847, 21.003], [4.287, 6.825, 21.0], [4.218, 3.022, 19.63], [2.486, 1.788, 19.162], [5.174, 1.348, 18.821], [9.563, 1.885, 19.204], [0.789, 9.31, 23.398], [9.537, 8.198, 23.111], [6.034, 0.223, 22.914], [0.785, 0.181, 24.867], [4.288, 4.061, 23.398], [2.535, 5.47, 22.913], [7.579, 1.589, 20.667], [9.54, 4.4, 19.296], [6.039, 6.724, 24.499], [6.032, 5.473, 22.913], [6.057, 5.648, 20.765], [0.765, 1.56, 21.018], [2.454, 7.088, 19.138], [4.289, 0.181, 24.87], [0.812, 6.89, 21.106], [6.04, 8.197, 23.111], [4.231, 1.624, 21.137], [9.526, 5.474, 22.914], [7.937, 3.167, 19.422], [9.47, 0.47, 20.725], [9.538, 2.948, 23.111], [2.539, 1.474, 24.497], [0.768, 8.293, 19.635], [4.288, 5.43, 24.869], [0.786, 4.332, 21.223], [7.818, 4.324, 21.218], [6.077, 7.026, 19.234], [8.308, 9.431, 13.179], [4.365, 8.726, 17.375], [1.147, 10.045, 14.462], [9.621, 7.13, 19.25], [4.084, 3.237, 17.363], [4.517, 5.875, 17.367], [5.373, 0.447, 13.871], [0.197, 6.082, 14.461], [2.17, 5.06, 17.148], [4.906, 1.786, 12.643], [6.075, 9.47, 19.345], [1.823, 4.398, 14.99], [3.129, 6.98, 15.374], [2.778, 2.886, 13.09], [2.585, 4.369, 19.366], [7.158, 1.184, 13.44], [1.308, 1.678, 14.866], [4.596, 7.267, 16.283], [5.897, 4.368, 15.446], [5.743, 3.09, 16.555], [0.342, 3.503, 13.133], [7.322, 2.946, 17.426], [9.589, 9.594, 19.293], [8.549, 7.398, 14.344], [7.908, 8.805, 15.486], [1.859, 10.053, 16.559], [3.386, 0.477, 17.392], [1.024, 3.493, 17.551]]}, "structure_after_r2SCAN": {"cell_angstrom": [10.5, 10.5, 30.0], "elements": "Si O O O O O O Si O Si O O Si O Si Si O O O O O O O Si O Si Si Si O Si O O Si O Si O O O Si Si O O O O O O Si Si O O O O O O Si Si O O O O O Si Si O O O O Si O Si O Si O Hf Hf O Hf Hf Hf O O Hf Hf O O Hf Hf O Hf O O O O O O O Hf O Hf Hf O O O Hf O O O O O O Hf O O Hf O O O Hf O O O Hf O O O Hf O Hf O O O O O O O Hf Hf O Hf Hf O O O O O O Ce O O O W Ce Ce O O O O O O O O W O W O O O O W O Ce O", "tags": "0001010101010001011001101010100111000001011010011110001100101100101111101222212122212212112121222111122122112211111112222221122111212121122121111111111111111111111111111111", "positions_angstrom": [[4.192, 7.309, 6.196], [10.113, 2.678, 6.872], [5.676, 0.878, 5.074], [4.464, 4.572, 12.018], [7.445, 2.252, 6.579], [4.34, 7.218, 12.119], [2.158, 2.069, 6.35], [5.481, 8.329, 11.726], [2.629, 6.923, 5.968], [1.645, 3.004, 14.144], [1.363, 6.406, 8.296], [2.431, 5.825, 10.794], [7.486, 5.762, 8.53], [6.693, 7.176, 8.417], [5.198, 10.013, 5.893], [8.762, 0.233, 9.644], [8.448, 8.192, 6.329], [7.774, 5.28, 10.034], [9.524, 8.273, 11.467], [10.499, 6.681, 5.928], [5.989, 3.708, 5.206], [3.503, 2.729, 10.479], [1.249, 8.083, 10.218], [3.377, 1.341, 7.146], [8.873, 6.026, 12.367], [1.363, 6.176, 6.668], [8.414, 7.762, 12.57], [5.959, 2.256, 5.956], [5.4, 9.725, 12.602], [1.162, 3.162, 7.032], [6.44, 9.789, 6.914], [9.26, 3.562, 11.258], [1.244, 6.504, 9.891], [10.288, 10.338, 10.052], [8.837, 1.728, 7.176], [5.156, 6.067, 5.836], [8.263, 9.516, 8.732], [6.666, 4.734, 7.576], [5.213, 7.354, 9.034], [10.352, 2.534, 11.865], [4.788, 8.552, 5.289], [3.919, 0.108, 14.623], [4.812, 5.997, 9.816], [4.737, 2.256, 7.056], [7.803, 0.356, 10.934], [1.644, 3.34, 8.587], [6.424, 5.077, 5.982], [8.23, 0.459, 12.492], [6.923, 7.65, 11.927], [0.462, 7.741, 13.849], [9.689, 1.177, 12.481], [8.926, 6.031, 7.846], [8.643, 1.626, 8.784], [3.774, 10.405, 6.562], [3.945, 3.041, 11.995], [9.075, 5.155, 10.994], [4.245, 7.67, 7.793], [7.83, 5.786, 5.481], [5.225, 8.57, 10.128], [1.404, 4.589, 6.345], [1.174, 9.792, 12.248], [0.327, 9.131, 11.028], [8.938, 6.659, 6.336], [8.978, 0.225, 6.564], [6.546, 10.175, 15.159], [2.813, 1.052, 8.643], [10.428, 5.692, 10.318], [2.209, 2.246, 9.651], [1.019, 2.138, 10.793], [3.994, 5.903, 11.221], [5.446, 2.028, 15.306], [8.029, 9.513, 7.122], [7.667, 8.35, 17.034], [9.407, 1.471, 24.26], [4.159, 9.304, 23.159], [0.66, 7.865, 24.684], [5.908, 1.469, 24.261], [0.592, 3.051, 19.358], [9.407, 6.72, 24.259], [4.133, 9.517, 20.964], [2.409, 8.188, 22.867], [7.657, 9.307, 23.162], [2.408, 6.717, 24.256], [5.896, 4.012, 18.954], [0.655, 5.425, 24.626], [0.658, 4.054, 23.158], [9.411, 5.764, 20.571], [7.653, 5.427, 24.633], [2.367, 0.455, 20.599], [0.67, 9.551, 20.999], [7.659, 2.619, 24.686], [2.429, 9.643, 19.032], [5.908, 2.94, 22.871], [5.878, 7.765, 14.96], [7.659, 7.869, 24.687], [4.157, 7.866, 24.685], [7.656, 4.057, 23.16], [4.229, 4.329, 21.008], [7.677, 8.269, 19.274], [5.806, 0.373, 20.505], [7.669, 9.576, 20.984], [2.408, 2.937, 22.866], [4.156, 2.616, 24.685], [4.219, 8.258, 19.272], [7.653, 0.178, 24.635], [9.396, 0.218, 22.675], [9.384, 9.717, 15.467], [0.404, 6.29, 16.308], [0.66, 2.616, 24.684], [2.404, 0.213, 22.674], [2.406, 5.806, 20.621], [7.632, 6.845, 20.742], [4.165, 6.846, 20.74], [4.053, 3.028, 19.386], [2.331, 1.796, 18.944], [4.979, 1.397, 18.433], [9.475, 1.858, 19.048], [0.658, 9.304, 23.158], [9.407, 8.192, 22.871], [5.903, 0.217, 22.675], [0.655, 0.175, 24.628], [4.158, 4.055, 23.158], [2.405, 5.463, 22.673], [7.44, 1.579, 20.469], [9.421, 4.386, 19.075], [5.908, 6.717, 24.26], [5.902, 5.466, 22.673], [5.921, 5.645, 20.479], [0.666, 1.568, 20.841], [2.34, 7.079, 18.887], [4.158, 0.174, 24.63], [0.683, 6.912, 20.858], [5.909, 8.19, 22.871], [4.136, 1.595, 20.851], [9.396, 5.467, 22.674], [7.865, 3.115, 19.24], [9.358, 0.43, 20.52], [9.408, 2.942, 22.871], [2.408, 1.468, 24.258], [0.629, 8.302, 19.375], [4.158, 5.424, 24.629], [0.631, 4.356, 21.01], [7.635, 4.326, 20.964], [5.893, 7.0, 18.927], [8.241, 9.462, 13.152], [4.191, 8.963, 17.131], [1.145, 9.806, 14.368], [9.48, 7.122, 19.022], [3.907, 3.342, 17.2], [4.093, 6.184, 16.622], [5.451, 0.648, 13.845], [-0.104, 5.938, 14.408], [2.095, 5.062, 17.042], [4.951, 1.89, 12.547], [5.934, 9.478, 19.105], [1.779, 4.424, 14.888], [2.967, 7.926, 14.716], [2.751, 2.873, 13.024], [2.428, 4.36, 19.208], [7.228, 1.315, 13.376], [1.6, 1.633, 14.959], [4.324, 7.737, 15.801], [6.136, 4.615, 15.854], [5.75, 3.194, 16.66], [0.33, 3.314, 13.222], [7.307, 2.642, 17.341], [9.446, 9.584, 19.061], [8.359, 7.396, 14.273], [7.838, 8.882, 15.362], [1.679, 9.994, 16.424], [3.158, 0.706, 17.082], [0.896, 3.482, 17.341]]}, "run_times": ["melt and quench of 2 cells with the learned potential PET-MAD, 64 runs (172 atoms): 3,196 to 5,453 s each on 4 vCPUs (AMD EPYC).", "r²SCAN relaxation, 128 runs (172 atoms): 432 to 8,788 s each on 16 vCPUs (AMD EPYC, Intel Xeon).", "HSE06 single point, 4 runs (172 atoms): 599 to 1,943 s each on 16 vCPUs (AMD EPYC, Intel Xeon)."]}